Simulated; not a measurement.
{"formula": "YCo5", "space_group": "P6/mmm", "property": "surface energy and work function", "of": {"face": "(0 0 0 1)", "terminations": ["3 Co, with YCo2 at 1.95 Å beneath it as cut", "YCo2, with 3 Co at 1.95 Å beneath it as cut"]}, "method": {"name": "r²SCAN on a slab", "program": "dft", "known_error": "In our r²SCAN tests on four faces of Fe and Ni, work functions were 0.25 to 1.0 eV too low, and Fe's mean surface energy matched measurement; other magnets' are untested."}, "notes": ["The slab was started in the crystal's magnetic order, and no other was tried at the face.", "The surface stress is rough: in our test on one face of a metal, it went from 0.8 to 1.9 N/m with the mesh and the thickness.", "The moments are sizes, for each element's outermost atoms, however deep those lie. Each is within a sphere whose radius is about 0.4 of its atom's shortest bond, so a change in that bond at the face changes the value by that alone.", "The cut breaks 28.3 Co–Co (2.41 Å) and 28.3 Y–Co (3.15 Å) bonds per nm², for the two new faces together.", "The slab's two sides differ, so its energy and stress are their means, and any pair of numbers is in the order of the terminations.", "The slab is bare and stoichiometric. A learned potential (PET-OMat) chose its cut and starting positions, from which r²SCAN relaxed it, with its middle held. A reconstruction may have been missed, and no other thickness was tried.", "The remaining notes are on the crystal's structure and ground state.", "A real form can lie above another if it is made at high pressure or temperature. DFT can also misrank two forms, as r²SCAN puts rutile above anatase, and hcp Co above bcc.", "r²SCAN puts the magnetic metals Cr, Fe and Co too low in energy beside many of their compounds, so one that has been made can seem unstable, most of all where that element is among its competing phases.", "r²SCAN can give a metal moments that are too large, or that the real one lacks, and can choose the wrong order."], "caution": "Some of these results are doubtful; see the notes after them.", "structure": {"cell": {"a": 4.95, "c": 3.893}, "sites": [["Y", "1a", 0, 0, 0], ["Co", "2c", "1/3", "2/3", 0], ["Co", "3g", 0.5, 0, 0.5]], "relaxed_in": "r²SCAN", "starting_structure": "a measured one from the Crystallography Open Database", "slab": {"atoms": 18, "thickness_A": 11.7, "surface_cell": {"a": 4.95, "b": 4.95, "gamma": 120.0}}}, "values": {"mean_surface_energy_J_per_m2": 2.24, "work_function_eV": [4.44, 3.78], "mean_tensile_surface_stress_averaged_over_directions_N_per_m": 0.4, "outer_atoms_move_out_from_slab_middle_A": [{"Co": -0.06}, {"Y": -0.01, "Co": -0.09}], "moment_within_spheres_of_topmost_atoms_μB": [{"Co": 1.96}, {"Co": 1.92}], "their_moment_within_spheres_in_the_crystal_μB": [{"Co": 1.86}, {"Co": 1.83}]}, "ground_state": {"method": "r²SCAN", "program": "dft", "energy_above_hull_meV_per_atom": 24, "magnetic_order": "ferromagnetic"}, "notes_on_the_results": {"notes": ["Those differ slightly, which adds to the error of any difference between the runs, and can by itself fail a check.", "The remaining notes are on the crystal's structure and ground state.", "The search of magnetic orders also led to another form, with space group Cmmm and 13.86 Å³ per atom, which is 11 meV per atom lower.", "Another structure of this formula, one built by analogy with a form of LaCo₅, in space group Imma, lies 12 meV per atom below the crystal."]}, "run_times": {"this_property": ["The learned potential PET-OMat, first guess at the structure, which DFT may not use (6 atoms): 8 s on 4 vCPUs (AMD EPYC).", "The learned potential PET-OMat, screening and relaxations of candidate slabs, 3 runs (at most 96 atoms): from 56 s (1 face) to 4.4 min (12 faces) on 16 vCPUs (AMD EPYC), summing to 6.3 min.", "r²SCAN relaxation in a fixed cell, 4 runs (spin-polarised, cell with vacuum): from 3.0 min (18 atoms, 80 k-points, 7 steps) to 31 min (48 atoms, 24 k-points, 12 steps) on 16 vCPUs (Intel Xeon), summing to 62 min.", "r²SCAN single point, 5 runs (spin-polarised): from 2.8 min (18 atoms, 154 k-points, cell with vacuum) to 18 min (48 atoms, 54 k-points, cell with vacuum) on 16 vCPUs (Intel Xeon), summing to 39 min.", "r²SCAN single point, 2 runs (6 atoms, spin-polarised): 4.3 min (2,783 k-points) and 4.6 min (2,464 k-points) on 4 vCPUs (Intel Xeon).", "r²SCAN relaxation in a fixed cell (18 atoms, 64 k-points, spin-polarised, cell with vacuum, 4 steps): 3.4 min on 16 vCPUs (Intel Xeon).", "r²SCAN single point (18 atoms, 121 k-points, spin-polarised, cell with vacuum): 2.4 min on 16 vCPUs (Intel Xeon).", "r²SCAN single point (6 atoms, 2,057 k-points, spin-polarised): 2.0 min on 4 vCPUs (Intel Xeon).", "Together these used 31 vCPU-hours.", "These runs were for 5 cuts of its faces together."]}}